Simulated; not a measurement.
{"material": "amorphous Si₀.₈Al₀.₂O₁.₆₃N₀.₁₈ on GaN", "family": "amorphous insulators on GaN and silicon carbide", "design": {"channel": "GaN", "host": "Si", "guest": "Al", "share": 0.2, "nitrogen": 0.1}, "what": "one periodic stack of amorphous Si₀.₈Al₀.₂O₁.₆₃N₀.₁₈ and GaN(0001), with two interfaces", "formula": "Al9Ga120H18N129O81Si36", "method": "Quenched from the melt with the learned potential PET-MAD, and partly relaxed in r²SCAN with the channel's inner planes held. The barriers use this stack's line-up, HSE06 edges for the channel, and dielectric-dependent PBE0 edges for the vibrating glass. The channel is two mirrored halves, whose backs are capped with hydrogen and face each other across a gap.", "check_against_measurements": {"summary": "Barriers for holes were compared with 18 photoemission values from three groups, mostly of simple oxides on GaN. A change of insulator within one group's values was 0.63 eV off, against 1.03 eV for predicting no change, but among the metal oxides alone it was hardly better than predicting no change. Barriers for electrons failed the same check (1.6 eV off, no better than no change), and oxynitrides, the interface's own dipole and the other properties are unchecked.", "properties": {"barrier for holes": {"bar": "missed, with an error in a change of 0.63 eV, where 0.5 was allowed and predicting no change gives 1.03", "least_change_taken_as_resolved": "0.65 eV"}}, "failed": {"barrier for electrons": "an error in a change of 1.63 eV, against a bar of 0.50 and 1.60 for predicting no change"}}, "known_limit": "Against 12 measured cases on GaN and SiC, ten of this method's conduction edges were within about 0.8 eV, as often high as low. MgO's was about 3 eV too low, and that of an oxide of Al and Ti 1.5 eV too high. So a change in the barrier for electrons between insulators was no better than predicting none.", "caveats": ["By our own rule, a cell is partly crystallised if its cations' strongest Bragg peak is over half a perfect crystal's. Glassy ones have 0.15 to 0.4 of it, and some lie between.", "The hybrid's gaps of these glasses can miss those of real films by about 2 eV either way. Silica's is 9.9 eV against a measured 8.9 (Afanas'ev and Stesmans, 2000), and MgO's barriers on GaN are 2.3 eV for holes and 0.1 for electrons, against a measured 1.2 and 2.8 (Supardan and colleagues, 2019)."], "against_photoemission": "This very pair wasn't compared. In the check's SiO₂ on GaN, the barrier for holes is within 0.1 eV of the median of 2 series of measurements (whose values span 1.2 eV). Nitrogen moves the valence edge, and this design may miss by another amount.", "quench_ps": 13.8, "partly_crystallised": false, "strongest_bragg_peak_of_the_cations": 0.19, "barriers_ev": {"electrons": 4.66, "holes": 0.411}, "r2scan_gap_at_one_k_point_ev": 0.158, "largest_force_left_ev_angstrom": 0.093, "structure_from_learned_potential": {"lattice_angstrom": [[9.567, 5.524, 0.0], [-9.567, 5.524, 0.0], [0.0, 0.0, 47.699]], "sites_fractional": [["Ga", 0.9882, 0.4864, 0.5896], ["Ga", 0.1672, 0.8379, 0.5898], ["Ga", 0.008, 0.0125, 0.5879], ["Ga", 0.1716, 0.3435, 0.59], ["Ga", 0.3356, 0.684, 0.5902], ["Ga", 0.3368, 0.1692, 0.5881], ["Ga", 0.4966, 0.5075, 0.5863], ["Ga", 0.663, 0.8336, 0.5873], ["Ga", 0.5107, 0.0033, 0.5887], ["Ga", 0.6626, 0.3406, 0.5861], ["Ga", 0.8352, 0.6731, 0.5811], ["Ga", 0.8213, 0.1642, 0.5881], ["N", 0.1555, 0.6629, 0.5779], ["N", 0.3356, 0.9982, 0.5762], ["N", 0.1754, 0.1794, 0.5746], ["N", 0.3318, 0.5141, 0.5754], ["N", 0.5016, 0.8391, 0.5728], ["N", 0.4994, 0.3397, 0.5731], ["N", 0.6683, 0.6681, 0.5732], ["N", 0.8351, 0.0009, 0.5758], ["N", 0.6639, 0.178, 0.5731], ["N", 0.8334, 0.5047, 0.5748], ["N", 0.0037, 0.8399, 0.5752], ["N", 0.9972, 0.3271, 0.5753], ["Ga", 0.1655, 0.6658, 0.535], ["Ga", 0.3346, 0.0, 0.5344], ["Ga", 0.169, 0.1698, 0.5339], ["Ga", 0.3322, 0.5018, 0.5343], ["Ga", 0.4996, 0.8338, 0.5331], ["Ga", 0.4997, 0.3336, 0.5331], ["Ga", 0.6651, 0.6665, 0.5323], ["Ga", 0.8336, 0.0001, 0.5342], ["Ga", 0.666, 0.1675, 0.533], ["Ga", 0.8335, 0.4989, 0.5329], ["Ga", 0.0027, 0.836, 0.5331], ["Ga", 0.0001, 0.3319, 0.5342], ["N", 0.0, 0.5, 0.5204], ["N", 0.1667, 0.8333, 0.5204], ["N", 0.0, 0.0, 0.5204], ["N", 0.1667, 0.3333, 0.5204], ["N", 0.3333, 0.6667, 0.5204], ["N", 0.3333, 0.1667, 0.5204], ["N", 0.5, 0.5, 0.5204], ["N", 0.6667, 0.8333, 0.5204], ["N", 0.5, 0.0, 0.5204], ["N", 0.6667, 0.3333, 0.5204], ["N", 0.8333, 0.6667, 0.5204], ["N", 0.8333, 0.1667, 0.5204], ["Ga", 0.0, 0.5, 0.4793], ["Ga", 0.1667, 0.8333, 0.4793], ["Ga", 0.0, 0.0, 0.4793], ["Ga", 0.1667, 0.3333, 0.4793], ["Ga", 0.3333, 0.6667, 0.4793], ["Ga", 0.3333, 0.1667, 0.4793], ["Ga", 0.5, 0.5, 0.4793], ["Ga", 0.6667, 0.8333, 0.4793], ["Ga", 0.5, 0.0, 0.4793], ["Ga", 0.6667, 0.3333, 0.4793], ["Ga", 0.8333, 0.6667, 0.4793], ["Ga", 0.8333, 0.1667, 0.4793], ["N", 0.1667, 0.6667, 0.4659], ["N", 0.3333, 1.0, 0.4659], ["N", 0.1667, 0.1667, 0.4659], ["N", 0.3333, 0.5, 0.4659], ["N", 0.5, 0.8333, 0.4659], ["N", 0.5, 0.3333, 0.4659], ["N", 0.6667, 0.6667, 0.4659], ["N", 0.8333, 1.0, 0.4659], ["N", 0.6667, 0.1667, 0.4659], ["N", 0.8333, 0.5, 0.4659], ["N", 0.0, 0.8333, 0.4659], ["N", 1.0, 0.3333, 0.4659], ["Ga", 0.1667, 0.6667, 0.4249], ["Ga", 0.3333, 1.0, 0.4249], ["Ga", 0.1667, 0.1667, 0.4249], ["Ga", 0.3333, 0.5, 0.4249], ["Ga", 0.5, 0.8333, 0.4249], ["Ga", 0.5, 0.3333, 0.4249], ["Ga", 0.6667, 0.6667, 0.4249], ["Ga", 0.8333, 1.0, 0.4249], ["Ga", 0.6667, 0.1667, 0.4249], ["Ga", 0.8333, 0.5, 0.4249], ["Ga", 0.0, 0.8333, 0.4249], ["Ga", 1.0, 0.3333, 0.4249], ["N", 0.0, 0.5, 0.4115], ["N", 0.1667, 0.8333, 0.4115], ["N", 0.0, 0.0, 0.4115], ["N", 0.1667, 0.3333, 0.4115], ["N", 0.3333, 0.6667, 0.4115], ["N", 0.3333, 0.1667, 0.4115], ["N", 0.5, 0.5, 0.4115], ["N", 0.6667, 0.8333, 0.4115], ["N", 0.5, 0.0, 0.4115], ["N", 0.6667, 0.3333, 0.4115], ["N", 0.8333, 0.6667, 0.4115], ["N", 0.8333, 0.1667, 0.4115], ["Ga", 0.0, 0.5, 0.3704], ["Ga", 0.1667, 0.8333, 0.3704], ["Ga", 0.0, 0.0, 0.3704], ["Ga", 0.1667, 0.3333, 0.3704], ["Ga", 0.3333, 0.6667, 0.3704], ["Ga", 0.3333, 0.1667, 0.3704], ["Ga", 0.5, 0.5, 0.3704], ["Ga", 0.6667, 0.8333, 0.3704], ["Ga", 0.5, 0.0, 0.3704], ["Ga", 0.6667, 0.3333, 0.3704], ["Ga", 0.8333, 0.6667, 0.3704], ["Ga", 0.8333, 0.1667, 0.3704], ["N", 0.1667, 0.6667, 0.357], ["N", 0.3333, 1.0, 0.357], ["N", 0.1667, 0.1667, 0.357], ["N", 0.3333, 0.5, 0.357], ["N", 0.5, 0.8333, 0.357], ["N", 0.5, 0.3333, 0.357], ["N", 0.6667, 0.6667, 0.357], ["N", 0.8333, 1.0, 0.357], ["N", 0.6667, 0.1667, 0.357], ["N", 0.8333, 0.5, 0.357], ["N", 0.0, 0.8333, 0.357], ["N", 1.0, 0.3333, 0.357], ["H", 0.3333, 1.0, 0.3356], ["H", 0.1667, 0.1667, 0.3356], ["H", 0.3333, 0.5, 0.3356], ["H", 0.5, 0.8333, 0.3356], ["H", 0.6667, 0.6667, 0.3356], ["H", 0.6667, 0.1667, 0.3356], ["H", 0.8333, 0.5, 0.3356], ["H", 0.0, 0.8333, 0.3356], ["H", 1.0, 0.3333, 0.3356], ["Ga", 0.0046, 0.5015, 0.0058], ["Ga", 0.1738, 0.8467, 0.9975], ["Ga", 0.0086, 0.0071, 0.9987], ["Ga", 0.1756, 0.3405, 0.9978], ["Ga", 0.3359, 0.6666, 0.9986], ["Ga", 0.3394, 0.1714, 0.003], ["Ga", 0.5065, 0.5033, 0.0034], ["Ga", 0.6669, 0.8326, 0.003], ["Ga", 0.5039, 0.9962, 0.0021], ["Ga", 0.6697, 0.3297, 0.0003], ["Ga", 0.84, 0.6756, 0.0015], ["Ga", 0.8327, 0.1683, 0.9996], ["N", 0.1694, 0.6735, 0.0115], ["N", 0.34, 0.0036, 0.0141], ["N", 0.1729, 0.1755, 0.0139], ["N", 0.3389, 0.5035, 0.0138], ["N", 0.4991, 0.8278, 0.0157], ["N", 0.508, 0.3361, 0.0143], ["N", 0.672, 0.6694, 0.0157], ["N", 0.8376, 0.0028, 0.0118], ["N", 0.6681, 0.1669, 0.0146], ["N", 0.8357, 0.5016, 0.012], ["N", 0.0073, 0.8401, 0.0135], ["N", 0.0049, 0.3344, 0.0131], ["Ga", 0.1693, 0.67, 0.0543], ["Ga", 0.3341, 0.9999, 0.0547], ["Ga", 0.1671, 0.1683, 0.0544], ["Ga", 0.3333, 0.5004, 0.0545], ["Ga", 0.4995, 0.832, 0.0555], ["Ga", 0.5009, 0.3333, 0.0552], ["Ga", 0.6671, 0.6672, 0.0558], ["Ga", 0.8346, 0.0006, 0.054], ["Ga", 0.6666, 0.1663, 0.055], ["Ga", 0.8322, 0.5, 0.0549], ["Ga", 0.002, 0.8353, 0.0542], ["Ga", 0.0011, 0.3318, 0.0547], ["N", 0.0, 0.5, 0.0679], ["N", 0.1667, 0.8333, 0.0679], ["N", 0.0, 0.0, 0.0679], ["N", 0.1667, 0.3333, 0.0679], ["N", 0.3333, 0.6667, 0.0679], ["N", 0.3333, 0.1667, 0.0679], ["N", 0.5, 0.5, 0.0679], ["N", 0.6667, 0.8333, 0.0679], ["N", 0.5, 0.0, 0.0679], ["N", 0.6667, 0.3333, 0.0679], ["N", 0.8333, 0.6667, 0.0679], ["N", 0.8333, 0.1667, 0.0679], ["Ga", 0.0, 0.5, 0.1089], ["Ga", 0.1667, 0.8333, 0.1089], ["Ga", 0.0, 0.0, 0.1089], ["Ga", 0.1667, 0.3333, 0.1089], ["Ga", 0.3333, 0.6667, 0.1089], ["Ga", 0.3333, 0.1667, 0.1089], ["Ga", 0.5, 0.5, 0.1089], ["Ga", 0.6667, 0.8333, 0.1089], ["Ga", 0.5, 0.0, 0.1089], ["Ga", 0.6667, 0.3333, 0.1089], ["Ga", 0.8333, 0.6667, 0.1089], ["Ga", 0.8333, 0.1667, 0.1089], ["N", 0.1667, 0.6667, 0.1223], ["N", 0.3333, 1.0, 0.1223], ["N", 0.1667, 0.1667, 0.1223], ["N", 0.3333, 0.5, 0.1223], ["N", 0.5, 0.8333, 0.1223], ["N", 0.5, 0.3333, 0.1223], ["N", 0.6667, 0.6667, 0.1223], ["N", 0.8333, 1.0, 0.1223], ["N", 0.6667, 0.1667, 0.1223], ["N", 0.8333, 0.5, 0.1223], ["N", 0.0, 0.8333, 0.1223], ["N", 1.0, 0.3333, 0.1223], ["Ga", 0.1667, 0.6667, 0.1633], ["Ga", 0.3333, 1.0, 0.1633], ["Ga", 0.1667, 0.1667, 0.1633], ["Ga", 0.3333, 0.5, 0.1633], ["Ga", 0.5, 0.8333, 0.1633], ["Ga", 0.5, 0.3333, 0.1633], ["Ga", 0.6667, 0.6667, 0.1633], ["Ga", 0.8333, 1.0, 0.1633], ["Ga", 0.6667, 0.1667, 0.1633], ["Ga", 0.8333, 0.5, 0.1633], ["Ga", 0.0, 0.8333, 0.1633], ["Ga", 1.0, 0.3333, 0.1633], ["N", 0.0, 0.5, 0.1768], ["N", 0.1667, 0.8333, 0.1768], ["N", 0.0, 0.0, 0.1768], ["N", 0.1667, 0.3333, 0.1768], ["N", 0.3333, 0.6667, 0.1768], ["N", 0.3333, 0.1667, 0.1768], ["N", 0.5, 0.5, 0.1768], ["N", 0.6667, 0.8333, 0.1768], ["N", 0.5, 0.0, 0.1768], ["N", 0.6667, 0.3333, 0.1768], ["N", 0.8333, 0.6667, 0.1768], ["N", 0.8333, 0.1667, 0.1768], ["Ga", 0.0, 0.5, 0.2178], ["Ga", 0.1667, 0.8333, 0.2178], ["Ga", 0.0, 0.0, 0.2178], ["Ga", 0.1667, 0.3333, 0.2178], ["Ga", 0.3333, 0.6667, 0.2178], ["Ga", 0.3333, 0.1667, 0.2178], ["Ga", 0.5, 0.5, 0.2178], ["Ga", 0.6667, 0.8333, 0.2178], ["Ga", 0.5, 0.0, 0.2178], ["Ga", 0.6667, 0.3333, 0.2178], ["Ga", 0.8333, 0.6667, 0.2178], ["Ga", 0.8333, 0.1667, 0.2178], ["N", 0.1667, 0.6667, 0.2312], ["N", 0.3333, 1.0, 0.2312], ["N", 0.1667, 0.1667, 0.2312], ["N", 0.3333, 0.5, 0.2312], ["N", 0.5, 0.8333, 0.2312], ["N", 0.5, 0.3333, 0.2312], ["N", 0.6667, 0.6667, 0.2312], ["N", 0.8333, 1.0, 0.2312], ["N", 0.6667, 0.1667, 0.2312], ["N", 0.8333, 0.5, 0.2312], ["N", 0.0, 0.8333, 0.2312], ["N", 1.0, 0.3333, 0.2312], ["H", 0.3333, 1.0, 0.2526], ["H", 0.1667, 0.1667, 0.2526], ["H", 0.3333, 0.5, 0.2526], ["H", 0.5, 0.8333, 0.2526], ["H", 0.6667, 0.6667, 0.2526], ["H", 0.6667, 0.1667, 0.2526], ["H", 0.8333, 0.5, 0.2526], ["H", 0.0, 0.8333, 0.2526], ["H", 1.0, 0.3333, 0.2526], ["O", 0.3046, 0.1042, 0.8675], ["O", 0.6567, 0.3765, 0.6288], ["O", 0.3534, 0.1114, 0.7591], ["O", 0.9941, 0.4076, 0.8285], ["Si", 0.304, 0.5846, 0.827], ["O", 0.5876, 0.7364, 0.6196], ["Si", 0.7229, 0.0717, 0.6484], ["N", 0.9482, 0.5159, 0.8755], ["O", 0.2535, 0.308, 0.8879], ["O", 0.0806, 0.0389, 0.6228], ["Al", 0.1273, 0.1213, 0.7987], ["O", 0.8344, 0.8722, 0.7383], ["N", 0.6977, 0.5984, 0.8277], ["O", 0.8928, 0.3809, 0.6219], ["Si", 0.8467, 0.6609, 0.8081], ["Si", 0.6163, 0.8933, 0.6975], ["Si", 0.6989, 0.7137, 0.7258], ["O", 0.4462, 0.944, 0.7732], ["Si", 0.6432, 0.0078, 0.9027], ["O", 0.4135, 0.612, 0.661], ["O", 0.6504, 0.3076, 0.9596], ["O", 0.8191, 0.2, 0.9634], ["Al", 0.9444, 0.5426, 0.7539], ["O", 0.2552, 0.7004, 0.8208], ["N", 0.3462, 0.6776, 0.959], ["Si", 0.788, 0.371, 0.6474], ["O", 0.6372, 0.6112, 0.7525], ["Si", 0.4999, 0.8207, 0.9502], ["O", 0.5317, 0.9608, 0.9664], ["O", 0.5151, 0.9334, 0.7136], ["O", 0.7019, 0.1905, 0.7839], ["N", 0.9824, 0.648, 0.8216], ["Si", 0.1979, 0.0497, 0.9497], ["O", 0.0428, 0.7877, 0.6901], ["O", 0.1884, 0.2948, 0.6749], ["O", 0.3512, 0.1927, 0.9631], ["O", 0.607, 0.9392, 0.8161], ["O", 0.4888, 0.3242, 0.8441], ["O", 0.5543, 0.3911, 0.7931], ["O", 0.1771, 0.3769, 0.6286], ["O", 0.8735, 0.3803, 0.9252], ["Si", 0.9204, 0.4909, 0.8414], ["Si", 0.6008, 0.6609, 0.8442], ["O", 0.448, 0.3562, 0.6678], ["O", 0.4588, 0.1295, 0.7081], ["Si", 0.6759, 0.664, 0.9517], ["O", 0.5378, 0.8577, 0.9182], ["O", 0.8906, 0.1307, 0.6461], ["O", 0.5173, 0.3795, 0.9128], ["O", 0.0497, 0.5921, 0.7155], ["Al", 0.964, 0.8696, 0.7632], ["O", 0.8317, 0.0912, 0.8476], ["Si", 0.8318, 0.2465, 0.7636], ["O", 0.6722, 0.0472, 0.6152], ["O", 0.8011, 0.5455, 0.7767], ["O", 0.6673, 0.6521, 0.9187], ["O", 0.7802, 0.0061, 0.7001], ["Si", 0.0166, 0.5286, 0.6822], ["Si", 0.2543, 0.7928, 0.6498], ["O", 0.2275, 0.4646, 0.8036], ["O", 0.1858, 0.8616, 0.7872], ["O", 0.4471, 0.4338, 0.6219], ["O", 0.6909, 0.8211, 0.8532], ["Si", 0.4204, 0.2105, 0.7318], ["Si", 0.6778, 0.9604, 0.8456], ["Al", 0.9232, 0.1154, 0.8778], ["Si", 0.1343, 0.7045, 0.8017], ["Al", 0.0438, 0.2871, 0.6549], ["O", 0.2996, 0.2312, 0.7172], ["O", 0.0454, 0.0626, 0.8779], ["Al", 0.3417, 0.4328, 0.654], ["O", 0.5864, 0.9799, 0.8711], ["O", 0.8417, 0.3702, 0.7436], ["O", 0.402, 0.1727, 0.624], ["O", 0.4762, 0.0964, 0.8251], ["O", 0.0133, 0.3055, 0.8828], ["Al", 0.8728, 0.682, 0.6756], ["O", 0.469, 0.6399, 0.8253], ["O", 0.2549, 0.5153, 0.8583], ["N", 0.1589, 0.4985, 0.9119], ["O", 0.5871, 0.7508, 0.7129], ["O", 0.005, 0.3806, 0.6788], ["Al", 0.5085, 0.3326, 0.947], ["Si", 0.7458, 0.2487, 0.9407], ["Si", 0.9872, 0.4371, 0.8996], ["O", 0.985, 0.7382, 0.7445], ["O", 0.8899, 0.8092, 0.7952], ["O", 0.627, 0.7789, 0.9634], ["Si", 0.0622, 0.3468, 0.8069], ["O", 0.1498, 0.6423, 0.6633], ["Si", 0.1745, 0.1674, 0.6949], ["N", 0.6045, 0.9062, 0.6622], ["O", 0.1539, 0.0416, 0.6736], ["O", 0.7566, 0.6589, 0.7017], ["O", 0.0641, 0.0527, 0.9625], ["Si", 0.3833, 0.1567, 0.8372], ["O", 0.9861, 0.3195, 0.7774], ["O", 0.1992, 0.3959, 0.9613], ["O", 0.5586, 0.3565, 0.7401], ["O", 0.5347, 0.5627, 0.8719], ["O", 0.8333, 0.1143, 0.748], ["O", 0.0676, 0.0449, 0.7668], ["N", 0.8641, 0.5122, 0.6687], ["Si", 0.0958, 0.7625, 0.7193], ["O", 0.7097, 0.2084, 0.659], ["Si", 0.3917, 0.9627, 0.7056], ["O", 0.6345, 0.1359, 0.9191], ["Si", 0.1891, 0.4109, 0.8843], ["O", 0.2657, 0.1321, 0.8149], ["Si", 0.6334, 0.4703, 0.7649], ["O", 0.9128, 0.8056, 0.6487], ["O", 0.1994, 0.9127, 0.9614], ["O", 0.1643, 0.8573, 0.6324], ["Si", 0.3116, 0.9474, 0.7641], ["Si", 0.494, 0.756, 0.6432], ["O", 0.0627, 0.2089, 0.8166], ["N", 0.2583, 0.8787, 0.7296], ["O", 0.0336, 0.1124, 0.7131], ["O", 0.7543, 0.3981, 0.8312], ["Al", 0.5596, 0.0479, 0.8], ["Si", 0.6213, 0.4186, 0.8252], ["O", 0.0906, 0.603, 0.7748], ["Si", 0.5243, 0.5244, 0.9041], ["N", 0.3659, 0.7809, 0.6263], ["Si", 0.4888, 0.3251, 0.638], ["O", 0.3371, 0.9059, 0.6741], ["O", 0.5566, 0.503, 0.965], ["Si", 0.8817, 0.0384, 0.7267], ["O", 0.222, 0.0835, 0.9174], ["O", 0.8246, 0.7054, 0.9645], ["Si", 0.2053, 0.1383, 0.8865], ["O", 0.4, 0.5324, 0.921], ["Si", 0.2701, 0.5255, 0.9391], ["Si", 0.0715, 0.936, 0.6474], ["O", 0.8035, 0.0477, 0.9053]]}, "structure_after_r2scan": {"lattice_angstrom": [[9.567, 5.524, 0.0], [-9.567, 5.524, 0.0], [0.0, 0.0, 47.699]], "sites_fractional": [["Ga", 0.9842, 0.4793, 0.5892], ["Ga", 0.1651, 0.833, 0.5891], ["Ga", 0.0044, 0.0072, 0.588], ["Ga", 0.1697, 0.3375, 0.5897], ["Ga", 0.3325, 0.6776, 0.5897], ["Ga", 0.3347, 0.1644, 0.5877], ["Ga", 0.4965, 0.5066, 0.5879], ["Ga", 0.6591, 0.8314, 0.5883], ["Ga", 0.5074, 0.998, 0.5885], ["Ga", 0.6602, 0.3358, 0.5866], ["Ga", 0.8345, 0.6716, 0.583], ["Ga", 0.8195, 0.1649, 0.5904], ["N", 0.1525, 0.658, 0.5773], ["N", 0.3337, 0.9936, 0.5756], ["N", 0.1725, 0.1732, 0.5746], ["N", 0.3306, 0.5087, 0.5756], ["N", 0.4983, 0.8339, 0.5725], ["N", 0.498, 0.337, 0.5733], ["N", 0.668, 0.6662, 0.5736], ["N", 0.8326, 0.9995, 0.5764], ["N", 0.6623, 0.1737, 0.5735], ["N", 0.8311, 0.502, 0.5753], ["N", 0.0024, 0.8364, 0.5747], ["N", 0.9974, 0.3239, 0.5748], ["Ga", 0.165, 0.6651, 0.5351], ["Ga", 0.3344, 0.9993, 0.5344], ["Ga", 0.1684, 0.1689, 0.5341], ["Ga", 0.3324, 0.5012, 0.5346], ["Ga", 0.4995, 0.8334, 0.5331], ["Ga", 0.4997, 0.3337, 0.5335], ["Ga", 0.6654, 0.6663, 0.533], ["Ga", 0.833, 0.0002, 0.5348], ["Ga", 0.6661, 0.167, 0.5334], ["Ga", 0.8332, 0.4993, 0.5334], ["Ga", 0.0018, 0.8351, 0.5333], ["Ga", 0.9999, 0.3311, 0.5343], ["N", 0.0, 0.5, 0.5204], ["N", 0.1667, 0.8333, 0.5204], ["N", 0.0, 0.0, 0.5204], ["N", 0.1667, 0.3333, 0.5204], ["N", 0.3333, 0.6667, 0.5204], ["N", 0.3333, 0.1667, 0.5204], ["N", 0.5, 0.5, 0.5204], ["N", 0.6667, 0.8333, 0.5204], ["N", 0.5, 0.0, 0.5204], ["N", 0.6667, 0.3333, 0.5204], ["N", 0.8333, 0.6667, 0.5204], ["N", 0.8333, 0.1667, 0.5204], ["Ga", 0.0, 0.5, 0.4793], ["Ga", 0.1667, 0.8333, 0.4793], ["Ga", 0.0, 0.0, 0.4793], ["Ga", 0.1667, 0.3333, 0.4793], ["Ga", 0.3333, 0.6667, 0.4793], ["Ga", 0.3333, 0.1667, 0.4793], ["Ga", 0.5, 0.5, 0.4793], ["Ga", 0.6667, 0.8333, 0.4793], ["Ga", 0.5, 0.0, 0.4793], ["Ga", 0.6667, 0.3333, 0.4793], ["Ga", 0.8333, 0.6667, 0.4793], ["Ga", 0.8333, 0.1667, 0.4793], ["N", 0.1667, 0.6667, 0.4659], ["N", 0.3333, 1.0, 0.4659], ["N", 0.1667, 0.1667, 0.4659], ["N", 0.3333, 0.5, 0.4659], ["N", 0.5, 0.8333, 0.4659], ["N", 0.5, 0.3333, 0.4659], ["N", 0.6667, 0.6667, 0.4659], ["N", 0.8333, 1.0, 0.4659], ["N", 0.6667, 0.1667, 0.4659], ["N", 0.8333, 0.5, 0.4659], ["N", 0.0, 0.8333, 0.4659], ["N", 1.0, 0.3333, 0.4659], ["Ga", 0.1667, 0.6667, 0.4249], ["Ga", 0.3333, 1.0, 0.4249], ["Ga", 0.1667, 0.1667, 0.4249], ["Ga", 0.3333, 0.5, 0.4249], ["Ga", 0.5, 0.8333, 0.4249], ["Ga", 0.5, 0.3333, 0.4249], ["Ga", 0.6667, 0.6667, 0.4249], ["Ga", 0.8333, 1.0, 0.4249], ["Ga", 0.6667, 0.1667, 0.4249], ["Ga", 0.8333, 0.5, 0.4249], ["Ga", 0.0, 0.8333, 0.4249], ["Ga", 1.0, 0.3333, 0.4249], ["N", 0.0, 0.5, 0.4115], ["N", 0.1667, 0.8333, 0.4115], ["N", 0.0, 0.0, 0.4115], ["N", 0.1667, 0.3333, 0.4115], ["N", 0.3333, 0.6667, 0.4115], ["N", 0.3333, 0.1667, 0.4115], ["N", 0.5, 0.5, 0.4115], ["N", 0.6667, 0.8333, 0.4115], ["N", 0.5, 0.0, 0.4115], ["N", 0.6667, 0.3333, 0.4115], ["N", 0.8333, 0.6667, 0.4115], ["N", 0.8333, 0.1667, 0.4115], ["Ga", 0.0, 0.5, 0.3704], ["Ga", 0.1667, 0.8333, 0.3704], ["Ga", 0.0, 0.0, 0.3704], ["Ga", 0.1667, 0.3333, 0.3704], ["Ga", 0.3333, 0.6667, 0.3704], ["Ga", 0.3333, 0.1667, 0.3704], ["Ga", 0.5, 0.5, 0.3704], ["Ga", 0.6667, 0.8333, 0.3704], ["Ga", 0.5, 0.0, 0.3704], ["Ga", 0.6667, 0.3333, 0.3704], ["Ga", 0.8333, 0.6667, 0.3704], ["Ga", 0.8333, 0.1667, 0.3704], ["N", 0.1667, 0.6667, 0.357], ["N", 0.3333, 1.0, 0.357], ["N", 0.1667, 0.1667, 0.357], ["N", 0.3333, 0.5, 0.357], ["N", 0.5, 0.8333, 0.357], ["N", 0.5, 0.3333, 0.357], ["N", 0.6667, 0.6667, 0.357], ["N", 0.8333, 1.0, 0.357], ["N", 0.6667, 0.1667, 0.357], ["N", 0.8333, 0.5, 0.357], ["N", 0.0, 0.8333, 0.357], ["N", 1.0, 0.3333, 0.357], ["H", 0.3333, 1.0, 0.3356], ["H", 0.1667, 0.1667, 0.3356], ["H", 0.3333, 0.5, 0.3356], ["H", 0.5, 0.8333, 0.3356], ["H", 0.6667, 0.6667, 0.3356], ["H", 0.6667, 0.1667, 0.3356], ["H", 0.8333, 0.5, 0.3356], ["H", 0.0, 0.8333, 0.3356], ["H", 1.0, 0.3333, 0.3356], ["Ga", 0.0017, 0.4995, 0.005], ["Ga", 0.1717, 0.8431, 0.9976], ["Ga", 0.0063, 0.0037, 0.9981], ["Ga", 0.172, 0.3367, 0.9975], ["Ga", 0.332, 0.6617, 0.9979], ["Ga", 0.336, 0.1683, 0.0025], ["Ga", 0.504, 0.5001, 0.0026], ["Ga", 0.663, 0.8291, 0.0016], ["Ga", 0.5001, 0.9926, 0.0013], ["Ga", 0.666, 0.3256, 0.9997], ["Ga", 0.836, 0.6736, 0.0004], ["Ga", 0.8294, 0.1641, 0.9993], ["N", 0.1673, 0.6706, 0.0118], ["N", 0.3377, 0.0017, 0.0142], ["N", 0.1699, 0.1724, 0.0138], ["N", 0.3363, 0.4999, 0.0136], ["N", 0.4967, 0.8246, 0.0152], ["N", 0.5052, 0.3332, 0.0141], ["N", 0.6686, 0.667, 0.0153], ["N", 0.8348, 0.9985, 0.0116], ["N", 0.6647, 0.1634, 0.0145], ["N", 0.8323, 0.4993, 0.0116], ["N", 0.004, 0.8363, 0.0132], ["N", 0.0009, 0.3315, 0.0127], ["Ga", 0.169, 0.6697, 0.0541], ["Ga", 0.334, 0.9999, 0.0545], ["Ga", 0.1667, 0.1679, 0.0542], ["Ga", 0.3333, 0.5002, 0.0541], ["Ga", 0.4994, 0.8318, 0.0549], ["Ga", 0.5005, 0.333, 0.0549], ["Ga", 0.6667, 0.6671, 0.0553], ["Ga", 0.834, 0.9996, 0.0535], ["Ga", 0.666, 0.1658, 0.0547], ["Ga", 0.8318, 0.5, 0.0544], ["Ga", 0.0013, 0.8347, 0.0538], ["Ga", 0.0005, 0.3314, 0.0544], ["N", 0.0, 0.5, 0.0679], ["N", 0.1667, 0.8333, 0.0679], ["N", 0.0, 0.0, 0.0679], ["N", 0.1667, 0.3333, 0.0679], ["N", 0.3333, 0.6667, 0.0679], ["N", 0.3333, 0.1667, 0.0679], ["N", 0.5, 0.5, 0.0679], ["N", 0.6667, 0.8333, 0.0679], ["N", 0.5, 0.0, 0.0679], ["N", 0.6667, 0.3333, 0.0679], ["N", 0.8333, 0.6667, 0.0679], ["N", 0.8333, 0.1667, 0.0679], ["Ga", 0.0, 0.5, 0.1089], ["Ga", 0.1667, 0.8333, 0.1089], ["Ga", 0.0, 0.0, 0.1089], ["Ga", 0.1667, 0.3333, 0.1089], ["Ga", 0.3333, 0.6667, 0.1089], ["Ga", 0.3333, 0.1667, 0.1089], ["Ga", 0.5, 0.5, 0.1089], ["Ga", 0.6667, 0.8333, 0.1089], ["Ga", 0.5, 0.0, 0.1089], ["Ga", 0.6667, 0.3333, 0.1089], ["Ga", 0.8333, 0.6667, 0.1089], ["Ga", 0.8333, 0.1667, 0.1089], ["N", 0.1667, 0.6667, 0.1223], ["N", 0.3333, 1.0, 0.1223], ["N", 0.1667, 0.1667, 0.1223], ["N", 0.3333, 0.5, 0.1223], ["N", 0.5, 0.8333, 0.1223], ["N", 0.5, 0.3333, 0.1223], ["N", 0.6667, 0.6667, 0.1223], ["N", 0.8333, 1.0, 0.1223], ["N", 0.6667, 0.1667, 0.1223], ["N", 0.8333, 0.5, 0.1223], ["N", 0.0, 0.8333, 0.1223], ["N", 1.0, 0.3333, 0.1223], ["Ga", 0.1667, 0.6667, 0.1633], ["Ga", 0.3333, 1.0, 0.1633], ["Ga", 0.1667, 0.1667, 0.1633], ["Ga", 0.3333, 0.5, 0.1633], ["Ga", 0.5, 0.8333, 0.1633], ["Ga", 0.5, 0.3333, 0.1633], ["Ga", 0.6667, 0.6667, 0.1633], ["Ga", 0.8333, 1.0, 0.1633], ["Ga", 0.6667, 0.1667, 0.1633], ["Ga", 0.8333, 0.5, 0.1633], ["Ga", 0.0, 0.8333, 0.1633], ["Ga", 1.0, 0.3333, 0.1633], ["N", 0.0, 0.5, 0.1768], ["N", 0.1667, 0.8333, 0.1768], ["N", 0.0, 0.0, 0.1768], ["N", 0.1667, 0.3333, 0.1768], ["N", 0.3333, 0.6667, 0.1768], ["N", 0.3333, 0.1667, 0.1768], ["N", 0.5, 0.5, 0.1768], ["N", 0.6667, 0.8333, 0.1768], ["N", 0.5, 0.0, 0.1768], ["N", 0.6667, 0.3333, 0.1768], ["N", 0.8333, 0.6667, 0.1768], ["N", 0.8333, 0.1667, 0.1768], ["Ga", 0.0, 0.5, 0.2178], ["Ga", 0.1667, 0.8333, 0.2178], ["Ga", 0.0, 0.0, 0.2178], ["Ga", 0.1667, 0.3333, 0.2178], ["Ga", 0.3333, 0.6667, 0.2178], ["Ga", 0.3333, 0.1667, 0.2178], ["Ga", 0.5, 0.5, 0.2178], ["Ga", 0.6667, 0.8333, 0.2178], ["Ga", 0.5, 0.0, 0.2178], ["Ga", 0.6667, 0.3333, 0.2178], ["Ga", 0.8333, 0.6667, 0.2178], ["Ga", 0.8333, 0.1667, 0.2178], ["N", 0.1667, 0.6667, 0.2312], ["N", 0.3333, 1.0, 0.2312], ["N", 0.1667, 0.1667, 0.2312], ["N", 0.3333, 0.5, 0.2312], ["N", 0.5, 0.8333, 0.2312], ["N", 0.5, 0.3333, 0.2312], ["N", 0.6667, 0.6667, 0.2312], ["N", 0.8333, 1.0, 0.2312], ["N", 0.6667, 0.1667, 0.2312], ["N", 0.8333, 0.5, 0.2312], ["N", 0.0, 0.8333, 0.2312], ["N", 1.0, 0.3333, 0.2312], ["H", 0.3333, 1.0, 0.2526], ["H", 0.1667, 0.1667, 0.2526], ["H", 0.3333, 0.5, 0.2526], ["H", 0.5, 0.8333, 0.2526], ["H", 0.6667, 0.6667, 0.2526], ["H", 0.6667, 0.1667, 0.2526], ["H", 0.8333, 0.5, 0.2526], ["H", 0.0, 0.8333, 0.2526], ["H", 1.0, 0.3333, 0.2526], ["O", 0.2763, 0.0762, 0.8649], ["O", 0.6439, 0.3554, 0.6286], ["O", 0.336, 0.0789, 0.7592], ["O", 0.9639, 0.3688, 0.8311], ["Si", 0.2732, 0.5508, 0.8254], ["O", 0.5747, 0.7177, 0.6188], ["Si", 0.708, 0.0466, 0.6485], ["N", 0.9186, 0.4861, 0.876], ["O", 0.2379, 0.2858, 0.8876], ["O", 0.0687, 0.0221, 0.6231], ["Al", 0.0931, 0.0929, 0.7934], ["O", 0.8145, 0.841, 0.7364], ["N", 0.6716, 0.5687, 0.8261], ["O", 0.868, 0.3469, 0.6189], ["Si", 0.822, 0.6278, 0.8069], ["Si", 0.5953, 0.8674, 0.6985], ["Si", 0.6822, 0.6842, 0.7232], ["O", 0.4037, 0.8905, 0.7739], ["Si", 0.6263, 0.9929, 0.9018], ["O", 0.3995, 0.5902, 0.6605], ["O", 0.643, 0.296, 0.9595], ["O", 0.7948, 0.1678, 0.963], ["Al", 0.9192, 0.4797, 0.7592], ["O", 0.2294, 0.6707, 0.8205], ["N", 0.3317, 0.663, 0.9583], ["Si", 0.7736, 0.3437, 0.6466], ["O", 0.6257, 0.5791, 0.7497], ["Si", 0.4819, 0.8088, 0.9491], ["O", 0.5081, 0.9465, 0.9655], ["O", 0.4828, 0.8925, 0.714], ["O", 0.6491, 0.1426, 0.7749], ["N", 0.9561, 0.6121, 0.8206], ["Si", 0.1963, 0.0409, 0.9492], ["O", 0.0231, 0.7552, 0.6886], ["O", 0.1754, 0.2661, 0.6744], ["O", 0.3478, 0.1863, 0.9628], ["O", 0.6, 0.9363, 0.8149], ["O", 0.4593, 0.2972, 0.842], ["O", 0.5312, 0.3618, 0.7911], ["O", 0.1669, 0.3528, 0.6284], ["O", 0.8683, 0.3634, 0.9271], ["Si", 0.8917, 0.4586, 0.8421], ["Si", 0.5732, 0.6322, 0.8418], ["O", 0.4358, 0.3352, 0.6682], ["O", 0.4348, 0.0938, 0.7074], ["Si", 0.6663, 0.6582, 0.9503], ["O", 0.515, 0.8443, 0.917], ["O", 0.8755, 0.1039, 0.6451], ["O", 0.5119, 0.3705, 0.9123], ["O", 0.0496, 0.5648, 0.7114], ["Al", 0.9427, 0.8289, 0.7608], ["O", 0.8249, 0.0602, 0.8481], ["Si", 0.7926, 0.2115, 0.7589], ["O", 0.6585, 0.026, 0.6151], ["O", 0.779, 0.5046, 0.7764], ["O", 0.6548, 0.6437, 0.9174], ["O", 0.7528, 0.9902, 0.7041], ["Si", 0.0057, 0.5041, 0.6792], ["Si", 0.2403, 0.7683, 0.6482], ["O", 0.1865, 0.4293, 0.8024], ["O", 0.1531, 0.8362, 0.7874], ["O", 0.4392, 0.4184, 0.6222], ["O", 0.6602, 0.7929, 0.8504], ["Si", 0.3996, 0.1757, 0.7315], ["Si", 0.6658, 0.9424, 0.8443], ["Al", 0.9058, 0.0898, 0.8797], ["Si", 0.111, 0.6797, 0.8012], ["Al", 0.0328, 0.2562, 0.6541], ["O", 0.277, 0.1962, 0.7174], ["O", 0.0268, 0.0367, 0.8816], ["Al", 0.3289, 0.4103, 0.6545], ["O", 0.5781, 0.9698, 0.8696], ["O", 0.8136, 0.3352, 0.7373], ["O", 0.3892, 0.1564, 0.6238], ["O", 0.4337, 0.0671, 0.8203], ["O", 0.9944, 0.2798, 0.8842], ["Al", 0.8577, 0.6549, 0.6733], ["O", 0.4381, 0.6037, 0.8229], ["O", 0.2291, 0.482, 0.8567], ["N", 0.1464, 0.4809, 0.9107], ["O", 0.5684, 0.7223, 0.712], ["O", 0.99, 0.3544, 0.6752], ["Al", 0.5042, 0.3251, 0.9463], ["Si", 0.7342, 0.231, 0.9405], ["Si", 0.9704, 0.4159, 0.8993], ["O", 0.9543, 0.6969, 0.7421], ["O", 0.8639, 0.7724, 0.7927], ["O", 0.614, 0.7708, 0.9624], ["Si", 0.0187, 0.3197, 0.8049], ["O", 0.1283, 0.6118, 0.6572], ["Si", 0.1571, 0.1357, 0.6941], ["N", 0.5935, 0.8831, 0.6627], ["O", 0.142, 0.0122, 0.6729], ["O", 0.7341, 0.635, 0.6972], ["O", 0.0631, 0.0452, 0.962], ["Si", 0.3482, 0.1324, 0.8341], ["O", 0.9235, 0.3287, 0.7792], ["O", 0.1876, 0.3826, 0.9609], ["O", 0.5386, 0.3226, 0.7384], ["O", 0.5128, 0.5416, 0.8708], ["O", 0.8495, 0.1051, 0.7504], ["O", 0.0449, 0.0064, 0.7623], ["N", 0.8514, 0.4867, 0.6665], ["Si", 0.0689, 0.7213, 0.7183], ["O", 0.6948, 0.1832, 0.6586], ["Si", 0.3627, 0.926, 0.7058], ["O", 0.6217, 0.1242, 0.9181], ["Si", 0.17, 0.3857, 0.8839], ["O", 0.2262, 0.1217, 0.8141], ["Si", 0.6147, 0.4368, 0.7629], ["O", 0.903, 0.7764, 0.6451], ["O", 0.1975, 0.9049, 0.9616], ["O", 0.158, 0.8419, 0.6307], ["Si", 0.2798, 0.9107, 0.7636], ["Si", 0.482, 0.7351, 0.6433], ["O", 0.0003, 0.1685, 0.8037], ["N", 0.2279, 0.8471, 0.7292], ["O", 0.0083, 0.077, 0.7093], ["O", 0.7261, 0.3662, 0.8306], ["Al", 0.5232, 0.0147, 0.7973], ["Si", 0.5949, 0.3888, 0.8235], ["O", 0.0823, 0.5906, 0.7728], ["Si", 0.5124, 0.5116, 0.9031], ["N", 0.3592, 0.7652, 0.6258], ["Si", 0.4776, 0.3071, 0.6382], ["O", 0.3139, 0.8707, 0.6741], ["O", 0.5525, 0.4965, 0.9644], ["Si", 0.868, 0.0107, 0.7274], ["O", 0.2247, 0.0719, 0.9169], ["O", 0.8155, 0.7044, 0.9637], ["Si", 0.1901, 0.1162, 0.8864], ["O", 0.3892, 0.5169, 0.921], ["Si", 0.2569, 0.5103, 0.938], ["Si", 0.0604, 0.9121, 0.6461], ["O", 0.7826, 0.0246, 0.9065]]}, "definitions": "The barrier for holes is the channel's valence edge less the insulator's, and that for electrons is the insulator's conduction edge less the channel's. By our own rule, the glass's valence edge passes over one filled level for every 20 anions, which in oxides usually puts it 0.2 to 0.7 eV under the highest, and with nitrogen can put it further. Its conduction edge passes over up to as many empty levels that are spread over fewer than ten atoms.", "run_times": ["r²SCAN and HSE06 on the channel's crystal (4 atoms): 11 s on 16 vCPUs (Intel Xeon).", "melt, quench and vibrations of the glass with PET-MAD, 6 runs (118 atoms): 1,769 to 3,896 s each on 4 vCPUs (AMD EPYC).", "r²SCAN relaxation of the glass in the DFT code, 6 runs (118 atoms): 90 to 330 s each on 16 vCPUs (AMD EPYC, Intel Xeon).", "levels of the glass in the DFT code, once with HSE06 and twice with dielectric-dependent PBE0, 6 runs (118 atoms): 316 to 517 s each on 16 vCPUs (AMD EPYC, Intel Xeon).", "melt and quench of the insulator on the channel with PET-MAD, 10 runs (303 atoms): 811 to 2,519 s each on 16 vCPUs (AMD EPYC, Intel Xeon).", "r²SCAN relaxation of the stack in the DFT code, 10 runs (393 atoms): 406 to 1,847 s each on 16 vCPUs (AMD EPYC, Intel Xeon)."]}